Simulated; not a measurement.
{"formula": "Ni3PtO2(BO3)2", "space_group": "C2/m", "property": "refractive index and optical absorption", "method": {"name": "r²SCAN+U by independent particles, moved to HSE06's gap, without excitons, local fields, phonons or spin–orbit coupling", "program": "dft", "known_error": "We have no test on magnets, and in our tests on 54 other crystals with direct gaps over 1.2 eV, it missed the refractive index measured below the gap by 3% on average."}, "notes": ["In a magnet one shift for all transitions is crude, and those within an ion's own shell, which colour many such crystals, are missing. If p, d or f levels of Pt form a band edge, spin–orbit coupling mixes them, which can brighten a weak or forbidden transition, though not one that parity forbids, and can shrink the spread between polarisations.", "The onsets share the error of HSE06's gap. In our tests on 44 magnetic insulators of 3d metals, HSE06 missed the measured gap, mostly an edge of absorption, by 0.7 eV on average, and was usually too wide.", "The remaining notes are on the crystal's structure and ground state.", "In our tests on oxides of divalent Mn or Ni, the gap in r²SCAN with a U was mostly too narrow, by up to 1.8 eV.", "r²SCAN+U can choose the wrong magnetic order, or give one to a crystal that really has none."], "structure": {"cell": {"a": 16.596, "b": 3.111, "c": 5.221, "beta": 90.97}, "sites": [["Ni", "2a", 0, 0, 0], ["Ni", "4i", 0.1834, 0, 0.344], ["Pt", "2d", 0, 0.5, 0.5], ["B", "4i", 0.3488, 0, 0.1494], ["O", "4i", 0.0589, 0, 0.3418], ["O", "4i", 0.3074, 0, 0.373], ["O", "4i", 0.3203, 0, 0.9087], ["O", "4i", 0.4359, 0, 0.1693]], "relaxed_in": "r²SCAN+U (U = 2.4 eV on Ni)", "starting_structure": "a guess, made by putting other elements into another crystal's structure, and relaxing or resizing it with learned potentials"}, "values": {"refractive_index_at_long_wavelengths": 2.13, "electronic_permittivity": 4.55, "refractive_index_at_589_nm": 2.22, "refractive_index_at_589_nm_by_polarisation": {"at 33° from a": 2.15, "along b": 2.2, "at 33° from c": 2.3}, "birefringence_at_long_wavelengths": 0.122, "birefringence_at_589_nm": 0.147, "abbe_number": 18, "onset_of_direct_absorption_at_1_per_μm_eV": 3.7, "onset_above_band_gap_eV": 0.12, "onset_of_direct_absorption_at_10_per_μm_eV": 3.89, "direct_absorption_at_589_nm_per_μm": 0, "efficiency_of_an_ideal_solar_cell_0.5_μm_thick_by_direct_absorption_percent": 0.6}, "ground_state": {"method": "r²SCAN+U", "program": "dft", "energy_above_hull_meV_per_atom": 0, "magnetic_order": "antiferromagnetic"}, "notes_on_the_results": {"notes": ["Every transition is moved up by 1.09 eV, which makes the least direct gap 3.68 eV, as in HSE06. The band gap in HSE06 is 3.58 eV, and without phonons nothing is absorbed between the two.", "The transition across r²SCAN+U's least direct gap is forbidden or nearly so: its Kane energy 2|p|²/m is under 0.01 eV. No transition at that point up to 3.0 eV higher has a mean Kane energy of 1 eV.", "Some polarisation reaches 1 per μm at 3.68 eV, and at 3.80 eV all of them do, a spread of 0.11 eV. The first polarisation lies at 5° from a and the last at 17° from c, 79° apart.", "Up to 11 eV, the mean ε₂, smoothed by 0.1 eV, has peaks of 4.4 at 4.3 eV, 3.4 at 5.8 eV and 3.9 at 8.0 eV."]}, "run_times": {"this_property": ["HSE06 single point with band energies (28 atoms, 40 k-points, bands at 8 k-points, spin-polarised): 2.2 min on 16 vCPUs (Intel Xeon).", "r²SCAN+U single point with independent-particle optics (28 atoms, 144 k-points, 233 bands, k·p interpolation between the k-points, spin-polarised): 74 s on 16 vCPUs (AMD EPYC).", "r²SCAN+U single point with independent-particle optics (28 atoms, 144 k-points, 1 k-point for the optics, 80 empty bands, spin-polarised): 86 s on 16 vCPUs (AMD EPYC).", "Together these used 78 vCPU-minutes."]}}